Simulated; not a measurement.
{"formula": "Sc2FeSi2", "space_group": "C2/m", "property": "surface energy and work function", "of": {"face": "(0 1 0)", "termination": "Sc2FeSi2, with Sc2FeSi2 at 1.99 Å beneath it as cut"}, "method": {"name": "r²SCAN on a slab", "program": "dft", "known_error": "In our r²SCAN tests on four faces of Fe and Ni, work functions were 0.25 to 1.0 eV too low, and Fe's mean surface energy matched measurement; other magnets' are untested."}, "notes": ["Those differ slightly, which adds to the error of any difference between the runs, and can by itself fail a check.", "The slab was started in the crystal's magnetic order, and no other was tried at the face.", "The surface stress is rough: in our test on one face of a metal, it went from 0.8 to 1.9 N/m with the mesh and the thickness.", "The moments are sizes, for each element's outermost atoms, however deep those lie. Each is within a sphere whose radius is about 0.4 of its atom's shortest bond, so a change in that bond at the face changes the value by that alone.", "The cut breaks 24.2 Sc–Si (2.74 to 2.94 Å), 9.7 Sc–Fe (2.84 to 3.07 Å), 7.3 Sc–Sc (3.46 to 3.48 Å) and 4.8 Fe–Si (2.28 to 2.30 Å) bonds per nm², for the two new faces together.", "The slab is bare and stoichiometric. A learned potential (PET-OMat) chose its cut and starting positions, from which r²SCAN relaxed it. A reconstruction may have been missed, and no other thickness was tried.", "The remaining notes are on the crystal's structure and ground state.", "r²SCAN can give a metal moments that are too large, or that the real one lacks, and can choose the wrong order."], "caution": "The crystal's structure or ground state is in some doubt; see the notes after the results.", "structure": {"cell": {"a": 9.896, "b": 3.986, "c": 9.471, "beta": 118.22}, "sites": [["Sc", "4i", 0.0028, 0, 0.3282], ["Sc", "4i", 0.1859, 0, 0.1066], ["Fe", "4i", 0.2741, 0, 0.633], ["Si", "4i", 0.3556, 0, 0.4347], ["Si", "4i", 0.4893, 0, 0.1219]], "relaxed_in": "r²SCAN", "starting_structure": "a calculated one from the Materials Project", "slab": {"atoms": 120, "thickness_A": 12.0, "surface_cell": {"a": 9.47, "b": 17.44, "gamma": 90.4}}}, "values": {"surface_energy_J_per_m2": 1.96, "work_function_eV": 4.0, "tensile_surface_stress_averaged_over_directions_N_per_m": 0.7, "outer_atoms_move_out_from_slab_middle_A": {"Fe": 0.0, "Sc": {"least": -0.18, "greatest": -0.04}, "Si": {"least": -0.1, "greatest": 0.11}}, "moment_within_spheres_of_topmost_atoms_μB": {"Fe": 2.49}, "their_moment_within_spheres_in_the_crystal_μB": {"Fe": 1.9}}, "ground_state": {"method": "r²SCAN", "program": "dft", "energy_above_hull_meV_per_atom": 0, "magnetic_order": "antiferromagnetic"}, "notes_on_the_results": {"notes": ["The remaining notes are on the crystal's structure and ground state.", "In its magnetic order, a distortion shifts atoms by up to 0.03 Å, which is averaged out in the structure that is given."]}, "run_times": {"this_property": ["The learned potential PET-OMat, first guess at the structure, which DFT may not use (20 atoms): 17 s on 4 vCPUs (AMD EPYC).", "The learned potential PET-OMat, screening and relaxations of candidate slabs, 5 runs: from 7 s (at most 96 atoms) to 3.8 min (at most 96 atoms, 11 faces) on 16 vCPUs, summing to 6.7 min.", "r²SCAN relaxation in a fixed cell, 3 runs (spin-polarised, cell with vacuum): from 1.8 min (40 atoms, 35 k-points, 5 steps) to 7.2 min (120 atoms, 12 k-points, 6 steps) on 16 vCPUs (AMD EPYC), summing to 11 min.", "r²SCAN single point, 4 runs (spin-polarised): from 70 s (40 atoms, 77 k-points, cell with vacuum) to 4.6 min (60 atoms, 49 k-points, cell with vacuum) on 16 vCPUs (AMD EPYC), summing to 9.6 min.", "r²SCAN single point (120 atoms, 24 k-points, spin-polarised, cell with vacuum): 13 min on 32 vCPUs (Intel Xeon).", "r²SCAN single point (20 atoms, 792 k-points, spin-polarised): 11 min on 16 vCPUs (AMD EPYC).", "Together these used 17 vCPU-hours.", "These runs were for 3 cuts of its faces together."]}}